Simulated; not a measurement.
{"formula": "K4ThMo4O16", "space_group": "I4_1/a", "property": "electric field gradients and quadrupole couplings", "method": {"name": "r²SCAN", "program": "dft", "known_error": "In our tests on 74 crystals, 83 quadrupole couplings of various elements lay typically 10% from the measured ones, and within 25% four times in five, though small ones can be far off."}, "notes": ["The gradients are for atoms at rest. Vzz is the tensor's principal value of largest size. A coupling is the size of eQVzz/h, for the isotope's tabulated quadrupole moment Q (Stone, IAEA, INDC(NDS)-0833, 2021). A site's number counts its element's sites in the structure's order.", "Spin–orbit coupling is left out, which can move the gradients at and beside Th. In our tests it moved some heavy elements' by next to nothing, and Bi's in Bi₂Se₃ by over half.", "We haven't compared a gradient at Th with measurement, so the known error doesn't cover it.", "The remaining notes are on the crystal's structure and ground state.", "In a wide-gap oxide of Ti, V, Nb, Ta, Mo or W, the gap in r²SCAN is typically 0 to 15% below the measured edge of absorption, by our tests."], "caution": "Some of these results are doubtful; see the notes after them.", "structure": {"origin_choice": 2, "cell": {"a": 11.659, "c": 13.061}, "sites": [["K", "16f", 0.097, 0.0121, 0.3563], ["Th", "4a", 0, 0.25, 0.125], ["Mo", "16f", 0.0904, 0.0712, 0.8846], ["O", "16f", 0.0344, 0.4033, 0.8161], ["O", "16f", 0.0705, 0.3572, 0.2682], ["O", "16f", 0.0899, 0.4275, 0.0632], ["O", "16f", 0.1588, 0.4565, 0.448]], "relaxed_in": "r²SCAN", "starting_structure": "a measured one from the Crystallography Open Database"}, "values": {"sites": {"K": {"Vzz_1e21_V_per_m2": 2.29, "asymmetry": 0.58, "Vzz_axis": "at 58° to its shortest bond (to O)", "isotope": "39K", "quadrupole_coupling_size_MHz": 3.34, "highest_NQR_line_MHz": 1.76}, "Th": {"Vzz_1e21_V_per_m2": -26.4, "asymmetry": 0.0, "isotope": "229Th", "quadrupole_coupling_size_MHz": 1988, "highest_NQR_line_MHz": 596}, "Mo": {"Vzz_1e21_V_per_m2": -4.41, "asymmetry": 0.89, "isotope": "95Mo", "quadrupole_coupling_size_MHz": 2.35, "highest_NQR_line_MHz": 0.633}, "O1": {"Vzz_1e21_V_per_m2": -1.29, "asymmetry": 0.77, "isotope": "17O", "quadrupole_coupling_size_MHz": 0.799, "highest_NQR_line_MHz": 0.22}, "O2": {"Vzz_1e21_V_per_m2": 3.23, "asymmetry": 0.24, "isotope": "17O", "quadrupole_coupling_size_MHz": 2.0, "highest_NQR_line_MHz": 0.592}, "O3": {"Vzz_1e21_V_per_m2": 2.75, "asymmetry": 0.39, "isotope": "17O", "quadrupole_coupling_size_MHz": 1.7, "highest_NQR_line_MHz": 0.496}, "O4": {"Vzz_1e21_V_per_m2": -1.64, "asymmetry": 0.67, "isotope": "17O", "quadrupole_coupling_size_MHz": 1.01, "highest_NQR_line_MHz": 0.283}}}, "ground_state": {"method": "r²SCAN", "program": "dft", "energy_above_hull_meV_per_atom": 0, "magnetic_order": "none"}, "notes_on_the_results": {"notes": ["Where the asymmetry is near 1, Vzz's sign and axis say little."]}, "run_times": {"this_property": ["r²SCAN single point with electric field gradients (50 atoms, 4×4×4 k-mesh): 16 s on 16 vCPUs (AMD EPYC)."]}}